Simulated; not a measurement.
{"formula": "Sr2CaO3", "space_group": "Fddd", "property": "refractive index and optical absorption", "method": {"name": "r²SCAN by independent particles, moved to HSE06's gap, without excitons, local fields, phonons or spin–orbit coupling", "program": "dft", "known_error": "In our tests on 54 crystals with direct gaps over 1.2 eV, it missed the refractive index measured below the gap by 3% on average, while Abbe numbers were about a quarter too high, and absorption near the edge was often only half the measured."}, "notes": ["The onsets rest on HSE06's gap, which is too narrow in such oxides, and leave out excitons, which lower a real edge and so take back some of that error: little of it in MgO, and more than all of it in cubic Li₂O.", "The remaining notes are on the crystal's structure and ground state.", "The gap in r²SCAN is typically 20 to 30% too narrow, by our tests."], "structure": {"origin_choice": 2, "cell": {"a": 7.134, "b": 10.085, "c": 21.387}, "sites": [["Sr", "16g", 0.125, 0.125, 0.041], ["Sr", "16g", 0.125, 0.125, 0.3761], ["Ca", "16g", 0.125, 0.125, 0.5419], ["O", "16e", 0.386, 0.125, 0.125], ["O", "32h", 0.1197, 0.3693, 0.7109]], "relaxed_in": "r²SCAN", "starting_structure": "a calculated one from the Alexandria database"}, "values": {"refractive_index_at_long_wavelengths": 1.83, "electronic_permittivity": 3.34, "refractive_index_at_589_nm": 1.86, "birefringence_at_long_wavelengths": 0.001, "birefringence_at_589_nm": 0.001, "abbe_number": 38, "onset_of_direct_absorption_at_1_per_μm_eV": 5.03, "onset_above_band_gap_eV": 0.13, "onset_of_direct_absorption_at_10_per_μm_eV": 5.34, "direct_absorption_at_589_nm_per_μm": 0, "efficiency_of_an_ideal_solar_cell_0.5_μm_thick_by_direct_absorption_percent": 0.0}, "ground_state": {"method": "r²SCAN", "program": "dft", "energy_above_hull_meV_per_atom": 26, "magnetic_order": "none"}, "notes_on_the_results": {"notes": ["Every transition is moved up by 1.03 eV, which makes the least direct gap 4.89 eV, as in HSE06. That is also its band gap.", "The transition across r²SCAN's least direct gap, at Γ, is forbidden or nearly so: its Kane energy 2|p|²/m is under 0.01 eV. The first transition at that point whose mean Kane energy is 1 eV or more lies 0.17 eV higher.", "The polarisations' onsets lie close together: their spread, from where one reaches 1 per μm to where all do, is 0.05 eV.", "Up to 12 eV, the mean ε₂, smoothed, has peaks of 4.0 at 9.8 eV and 5.2 at 10.8 eV."]}, "run_times": {"this_property": ["HSE06 single point with band energies (24 atoms, 15 k-points, bands at 7 k-points): 29 s on 16 vCPUs (AMD EPYC).", "r²SCAN single point with independent-particle optics, 2 runs (24 atoms, 48 k-points): 26 s (1 k-point for the optics, 104 empty bands) and 11 min (139 empty bands) on 4 vCPUs (AMD EPYC).", "Together these used 53 vCPU-minutes."]}}